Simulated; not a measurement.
{"formula": "TiVCo2", "space_group": "P4/mmm", "property": "electric field gradients and quadrupole couplings", "method": {"name": "r²SCAN", "program": "dft", "known_error": "In our tests on 74 crystals, none a known magnet or with a U, 83 quadrupole couplings lay typically 10% from the measured ones, but small ones can be far off, and in four salts with nearly degenerate d orbitals Fe's Mössbauer splittings were mostly 1.6 to 3 times too large."}, "notes": ["The gradients are for atoms at rest. Vzz is the tensor's principal value of largest size. A coupling is the size of eQVzz/h, for the isotope's tabulated quadrupole moment Q (Stone, IAEA, INDC(NDS)-0833, 2021).", "The gradients are those of the magnetic state, whose order, uneven filling of the orbitals or slight distortion can give a site a gradient or an asymmetry that the structure's symmetry forbids. Where it makes a site's atoms differ, the largest is given. An NQR line leaves out the hyperfine field of that order, which would split it.", "The remaining notes are on the crystal's structure and ground state.", "r²SCAN puts the magnetic metals Cr, Fe and Co too low in energy beside many of their compounds, so one that has been made can seem unstable, most of all where that element is among its competing phases.", "r²SCAN can give a metal moments that are too large, or that the real one lacks, and can choose the wrong order."], "caution": "Some of these results are doubtful; see the notes after them.", "values": {"sites": {"Ti": {"Vzz_1e21_V_per_m2": 0.94, "asymmetry": 0.0, "isotope": "49Ti", "quadrupole_coupling_size_MHz": 5.64, "highest_NQR_line_MHz": 1.21}, "V": {"Vzz_1e21_V_per_m2": -0.26, "asymmetry": 0.0, "Vzz_axis": "along c", "isotope": "51V", "quadrupole_coupling_size_MHz": 0.323, "highest_NQR_line_MHz": 0.069}, "Co": {"Vzz_1e21_V_per_m2": -1.8, "asymmetry": 0.59, "isotope": "59Co", "quadrupole_coupling_size_MHz": 18.3, "highest_NQR_line_MHz": 3.77}}}, "structure": {"cell": {"a": 4.148, "c": 2.951}, "sites": [["Ti", "1a", 0, 0, 0], ["V", "1c", 0.5, 0.5, 0], ["Co", "2e", 0, 0.5, 0.5]], "relaxed_in": "r²SCAN", "starting_structure": "a calculated one from the Alexandria database"}, "ground_state": {"method": "r²SCAN", "program": "dft", "energy_above_hull_meV_per_atom": 12, "magnetic_order": "ferromagnetic"}, "notes_on_the_results": {"notes": ["By Löwdin's projections, V's d orbitals hold 3.99 electrons, and dxy + dx²−y² − (dxz + dyz)/2 − dz² is +0.05, with z along the axis of Vzz. These counts move charge from anions to cations, so they compare only between sites with like neighbours, and to about 0.03 electron. A positive imbalance makes Vzz more positive, but uneven p orbitals, which aren't counted, often outweigh it.", "At Ti and Co, a coarser mesh of k-points may change the gradient by up to a quarter, or by 0.04 × 10²¹ V/m² where it is small."]}, "run_times": {"this_property": ["r²SCAN single point with electric field gradients, 2 runs (4 atoms, spin-polarised): 62 s (7,448 k-points) and 1.8 min (19,494 k-points) on 16 vCPUs (Intel Xeon).", "r²SCAN single point (4 atoms, 4,312 k-points, spin-polarised): 2.0 min on 4 vCPUs (Intel Xeon).", "Together these used 53 vCPU-minutes."]}}